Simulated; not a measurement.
{"formula": "LiPbPaS4", "space_group": "Imma", "property": "effective masses", "method": {"name": "r²SCAN+rVV10 without spin–orbit coupling or phonons, as the bare bands' conductivity masses, averaged over each edge's carriers at 300 K", "program": "The DFT code and BoltzTraP2 26.3.1"}, "notes": ["A carrier's mass is the harmonic mean over directions.", "The distance to the next band is the least at one k-point, among the states within 0.1 eV of the edge.", "Values are capped at 50 mₑ. A heavier mass is only rough, and the interpolation's noise can make it far too light.", "In reality an actinide's 5f bands are much changed by spin–orbit coupling and by correlation, which are left out, so the figures for any edge that is made of them are only a rough guide.", "Coordinates of k are in the reciprocal axes of the conventional cell.", "The remaining notes are on the crystal's structure and ground state.", "Few compounds of Pa have been made, so a missing competing phase is likelier than usual.", "Without spin–orbit coupling, the gap in r²SCAN+rVV10 of a compound of Pb, Bi or Po can be far wider than the real one, as it is in PbTe and Bi₂Te₃.", "With spin–orbit coupling a gap in r²SCAN+rVV10 is usually too narrow, so it needn't be nearer the real one than the gap without."], "caution": "Some of these results are doubtful; see the notes after them.", "values": {"electron_mass_mₑ": 7.1, "electron_masses_by_direction_mₑ": {"along b": 3.2, "along a": 10, "along c": "over 50"}, "electron_density_of_states_mass_mₑ": 8.2, "effective_density_of_conduction_states_at_300_K_per_cm3": 5.9e+20, "conduction_bottom_at": "Γ", "distance_to_the_next_conduction_band_eV": 0.06, "hole_mass_mₑ": 1.1, "hole_masses_by_direction_mₑ": {"along c": 0.61, "along a": 1.2, "along b": 3.1}, "hole_density_of_states_mass_mₑ": 4.8, "effective_density_of_valence_states_at_300_K_per_cm3": 2.6e+20, "valence_top_at": "near k = (0.35, 0, 0.68)", "distance_to_the_next_valence_band_eV": 0.02}, "structure": {"cell": {"a": 7.831, "b": 8.128, "c": 11.684}, "sites": [["Li", "4e", 0, 0.25, 0.6433], ["Pb", "4c", 0.25, 0.25, 0.25], ["Pa", "4a", 0, 0, 0], ["S", "8h", 0, 0.011, 0.7799], ["S", "8i", 0.2281, 0.25, 0.9999]], "relaxed_in": "r²SCAN+rVV10", "starting_structure": "a calculated one from the Alexandria database"}, "ground_state": {"method": "r²SCAN+rVV10", "program": "dft", "energy_above_hull_meV_per_atom": 50, "magnetic_order": "none"}, "notes_on_the_results": {"notes": ["Electrons, whose edge lies at Γ: 3.17 mₑ along b, 10.2 along a and 140 along c, with a harmonic mean of 7.13. Their density-of-states mass, with all bands and valleys, is 8.24 mₑ. At the edge's own wavevector, the next band lies 0.11 eV higher. Among the states within 0.1 eV of the edge, that vertical distance falls to about 0.06 eV."], "on_the_method": {"known_error": "We have no test on bands as narrow as its electrons', whose masses depend strongly on the functional, and whose real carriers often hop as small polarons."}}, "run_times": {"this_property": ["r²SCAN+rVV10 single point with band energies, 6 runs (14 atoms, 3×3×3 k-mesh): from 6 s (bands at 30 k-points) to 30 s (bands at 320 k-points) on 16 vCPUs, summing to 1.8 min.", "r²SCAN+rVV10 single point with band energies (14 atoms, 3×3×3 k-mesh, bands at 1 k-point): 11 s on 4 vCPUs (Intel Xeon).", "BoltzTraP2, band interpolation and Boltzmann transport (14 atoms, 10 bands, 695 irreducible k-points): 14 s on 4 vCPUs (AMD EPYC).", "Together these used 30 vCPU-minutes."]}}